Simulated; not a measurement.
{"formula": "Mg2NiBr6", "space_group": "C2/m", "property": "refractive index and optical absorption", "method": {"name": "r²SCAN+U+rVV10 by independent particles, moved to HSE06's gap, without excitons, local fields, phonons or spin–orbit coupling", "program": "dft", "known_error": "We have no test on magnets, and in our tests on 54 other crystals with direct gaps over 1.2 eV, it missed the refractive index measured below the gap by 3% on average."}, "notes": ["In a magnet one shift for all transitions is crude, and those within an ion's own shell, which colour many such crystals, are missing. Local fields would lower the index and the absorption most for light polarised perpendicular to its layers. In our tests on four layered semiconductors, that index less the one within the layers was 0.2 to 0.6 too high, so a large birefringence may be half the real one, and a small one many times too small or of the wrong sign.", "The onsets share the error of HSE06's gap. In our tests on 44 magnetic insulators of 3d metals, HSE06 missed the measured gap, mostly an edge of absorption, by 0.7 eV on average, and was usually too wide.", "The remaining notes are on the crystal's structure and ground state.", "In our tests on five chlorides and bromides, the gap in r²SCAN with a U was up to 1.5 eV too narrow.", "r²SCAN+U+rVV10 can choose the wrong magnetic order, or give one to a crystal that really has none."], "structure": {"cell": {"a": 14.078, "b": 3.767, "c": 9.034, "beta": 106.07}, "sites": [["Mg", "4i", 0.3342, 0, 0.6692], ["Ni", "2a", 0, 0, 0], ["Br", "4i", 0.0287, 0, 0.2937], ["Br", "4i", 0.3033, 0, 0.3639], ["Br", "4i", 0.3706, 0, 0.9735]], "relaxed_in": "r²SCAN+U+rVV10 (U = 2.4 eV on Ni)", "starting_structure": "a calculated one from the Alexandria database"}, "values": {"refractive_index_at_long_wavelengths": 1.9, "electronic_permittivity": 3.6, "refractive_index_at_589_nm": 1.94, "refractive_index_at_589_nm_by_polarisation": {"at 27° from a": 1.91, "at 43° from c": 1.95, "along b": 1.96}, "birefringence_at_long_wavelengths": 0.044, "birefringence_at_589_nm": 0.051, "abbe_number": 28, "onset_of_direct_absorption_at_1_per_μm_eV": 3.87, "onset_above_band_gap_eV": 0.2, "onset_of_direct_absorption_at_10_per_μm_eV": 4.19, "direct_absorption_at_589_nm_per_μm": 0, "efficiency_of_an_ideal_solar_cell_0.5_μm_thick_by_direct_absorption_percent": 0.2}, "ground_state": {"method": "r²SCAN+U+rVV10", "program": "dft", "energy_above_hull_meV_per_atom": 7, "magnetic_order": "antiferromagnetic"}, "notes_on_the_results": {"notes": ["Every transition is moved up by 0.92 eV, which makes the least direct gap 3.71 eV, as in HSE06. The band gap in HSE06 is 3.67 eV, and without phonons nothing is absorbed between the two.", "The transition across r²SCAN+U+rVV10's least direct gap is forbidden or nearly so: its Kane energy 2|p|²/m is under 0.01 eV. No transition at that point up to 3.0 eV higher has a mean Kane energy of 1 eV.", "The polarisations' onsets lie close together: their spread, from where one reaches 1 per μm to where all do, is 0.06 eV.", "Up to 11 eV, the mean ε₂, smoothed by 0.1 eV, has peaks of 1.1 at 4.3 eV, 1.1 at 5.4 eV and 7.0 at 8.8 eV."]}, "run_times": {"this_property": ["HSE06 single point with band energies (18 atoms, 24 k-points, bands at 7 k-points, spin-polarised): 43 s on 16 vCPUs (AMD EPYC).", "r²SCAN+U+rVV10 single point with independent-particle optics (18 atoms, 96 k-points, 174 bands, k·p interpolation between the k-points, spin-polarised): 92 s on 16 vCPUs (AMD EPYC).", "r²SCAN+U+rVV10 single point with independent-particle optics (18 atoms, 96 k-points, 1 k-point for the optics, 47 empty bands, spin-polarised): 2.4 min on 16 vCPUs (Intel Xeon).", "Together these used 74 vCPU-minutes."]}}